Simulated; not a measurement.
{"formula": "Ba2PdPt3In4", "space_group": "P-4m2", "property": "plasma frequency and Fermi velocity", "method": {"name": "r²SCAN", "program": "The DFT code and BoltzTraP2 26.3.1", "known_error": "In our tests on 28 metals, its plasma frequencies missed the measured ones by 13% in the median and were mostly too high, most of all in the magnets Fe and FeSn, at 1.7 and 2.6 times the measured."}, "notes": ["BoltzTraP2 interpolated the bands from 550 irreducible k-points. The sums over the Fermi surface are at 300 K, without spin–orbit coupling. The plasma frequency is Drude's, unscreened. All electrons are taken to have one mean free path λ, which isn't calculated. Correlations that make electrons heavier are left out."], "structure": {"cell": {"a": 4.808, "c": 10.624}, "sites": [["Ba", "2g", 0, 0.5, 0.2381], ["Pd", "1a", 0, 0, 0], ["Pt", "1b", 0.5, 0.5, 0], ["Pt", "2g", 0, 0.5, 0.6268], ["In", "1c", 0.5, 0.5, 0.5], ["In", "1d", 0, 0, 0.5], ["In", "2g", 0, 0.5, 0.8822]], "relaxed_in": "r²SCAN", "starting_structure": "a calculated one from the Alexandria database"}, "values": {"plasma_frequency_eV": 4.17, "rms_fermi_velocity_1e5_m_per_s": 5.41, "resistivity_times_mean_free_path_1e-16_ohm_m2": 16.1, "lowest_plasma_frequency_eV": 2.77, "highest_plasma_frequency_eV": 4.71, "resistivity_times_mean_free_path_along_best_axis_1e-16_ohm_m2": 12.3, "resistivity_times_mean_free_path_along_worst_axis_1e-16_ohm_m2": 43.0}, "ground_state": {"method": "r²SCAN", "program": "dft", "energy_above_hull_meV_per_atom": 0, "magnetic_order": "none"}, "notes_on_the_results": {"notes": ["The plasma frequency is 4.71 eV in the ab plane and 2.77 along c, with a root mean square of 4.17. On their own k-mesh, these sums have 0.56 states per eV and atom at the Fermi level.", "The resistivity times λ is 12.3 × 10⁻¹⁶ Ω m² in the ab plane and 43.0 along c, with a harmonic mean of 16.1."]}, "run_times": {"this_property": ["r²SCAN single point with band energies (10 atoms, 192 k-points, bands at 40 k-points): 33 s on 4 vCPUs (AMD EPYC).", "r²SCAN single point with band energies, 6 runs (10 atoms, 192 k-points): from 20 s (bands at 228 k-points) to 41 s (bands at 550 k-points) on 16 vCPUs (AMD EPYC), summing to 3.3 min.", "BoltzTraP2, band interpolation and Boltzmann transport, 4 runs (10 atoms, 9 bands): from 4 s (40 irreducible k-points) to 6 s (550 irreducible k-points) on 4 vCPUs (AMD EPYC), summing to 18 s.", "Together these used 56 vCPU-minutes."]}}